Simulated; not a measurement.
{"formula": "C20H12N4NiS8", "space_group": "P-1", "property": "relaxed structure and formation energy", "method": {"name": "r²SCAN+rVV10", "program": "dft", "known_error": "On molecular and organic crystals with hydrogen in our tests, none with a Hubbard U, it put 14 formation energies 0.1 eV per atom below their measured enthalpies, and made volumes 5% too small, on average. Its competing phases and elements may have used any of our builds. Put on one zero, their energies agreed within 0.13 meV per atom in nine of ten, but about one magnetic run in fifty ended in another state."}, "notes": ["The hull is built from a list of measured and predicted phases of these elements, in the same method. Most of those were relaxed by a learned potential and then loosely by DFT, which in a few left the potential's cell as it was.", "In our tests the cohesive energies of 22 transition metals missed by 0.4 eV per atom on average, and a compound carries its elements' errors in proportion.", "The formation energy leaves out zero-point energy, which matters with so much hydrogen.", "The cohesive energy is relative to free atoms, and not to free molecules.", "An organic compound can lie far above the hull and still keep, since its bonds change only over high barriers.", "The groups are judged by their atoms' distances, and leave out bonds to metals.", "A label such as C1 counts that element's sites, in the structure's order.", "The formation energy is relative to ferromagnetic fcc Ni, graphite, N₂ molecules, H₂ molecules and orthorhombic S₈.", "Our list of phases has no other structure of this formula, so none was compared.", "Without a U, r²SCAN+rVV10 can turn an insulating salt or complex with moments into a metal.", "r²SCAN+rVV10 can give a metal moments that are too large, or that the real one lacks, and can choose the wrong order."], "caution": "Some of these results are doubtful; see the notes after them.", "structure": {"cell": {"a": 5.805, "b": 7.655, "c": 13.15, "alpha": 104.99, "beta": 97.08, "gamma": 95.77}, "sites": [["Ni", "1a", 0, 0, 0], ["C", "2i", 0.0501, 0.5304, 0.0533], ["C", "2i", 0.1082, 0.1077, 0.3495], ["C", "2i", 0.1196, 0.0955, 0.2415], ["C", "2i", 0.1316, 0.5968, 0.2558], ["C", "2i", 0.149, 0.621, 0.3729], ["C", "2i", 0.3147, 0.1755, 0.2116], ["C", "2i", 0.3238, 0.6782, 0.2286], ["C", "2i", 0.3944, 0.7343, 0.4175], ["C", "2i", 0.5083, 0.2769, 0.2864], ["C", "2i", 0.5057, 0.7738, 0.3226], ["N", "2i", 0.1064, 0.12, 0.4391], ["N", "2i", 0.3302, 0.6375, 0.6545], ["H", "2i", 0.0098, 0.6924, 0.4061], ["H", "2i", 0.1314, 0.49, 0.3919], ["H", "2i", 0.3275, 0.2799, 0.684], ["H", "2i", 0.3773, 0.8612, 0.4752], ["H", "2i", 0.4578, 0.08, 0.6704], ["H", "2i", 0.5058, 0.6592, 0.458], ["S", "2i", 0.0908, 0.5161, 0.846], ["S", "2i", 0.1129, 0.0199, 0.854], ["S", "2i", 0.326, 0.657, 0.0954], ["S", "2i", 0.3277, 0.1552, 0.0795]], "relaxed_in": "r²SCAN+rVV10", "before_relaxation": {"source": "a measured one from the Crystallography Open Database", "space_group": "P-1", "cell": {"a": 5.929, "b": 7.878, "c": 13.391, "alpha": 105.1, "beta": 96.37, "gamma": 98.09}, "sites": [["Ni", "1a", 0, 0, 0], ["C", "2i", 0.0492, 0.5323, 0.0531], ["C", "2i", 0.0921, 0.1157, 0.3449], ["C", "2i", 0.1102, 0.0998, 0.237], ["C", "2i", 0.1291, 0.6035, 0.251], ["C", "2i", 0.1449, 0.6315, 0.3668], ["C", "2i", 0.3056, 0.1784, 0.2089], ["C", "2i", 0.3196, 0.683, 0.2241], ["C", "2i", 0.3829, 0.7468, 0.4085], ["C", "2i", 0.499, 0.2792, 0.2842], ["C", "2i", 0.499, 0.7815, 0.3167], ["N", "2i", 0.0814, 0.1312, 0.4305], ["N", "2i", 0.3456, 0.6376, 0.657], ["H", "2i", 0.0249, 0.6906, 0.395], ["H", "2i", 0.1335, 0.5201, 0.385], ["H", "2i", 0.3588, 0.2632, 0.6864], ["H", "2i", 0.3687, 0.8588, 0.4566], ["H", "2i", 0.4669, 0.0926, 0.6774], ["H", "2i", 0.4769, 0.6883, 0.4476], ["S", "2i", 0.0912, 0.5134, 0.8486], ["S", "2i", 0.118, 0.018, 0.8565], ["S", "2i", 0.3218, 0.6602, 0.0927], ["S", "2i", 0.3251, 0.1576, 0.0797]]}}, "values": {"formation_energy_eV_per_atom": 0.14, "energy_above_hull_meV_per_atom": 320, "cohesive_energy_eV_per_atom": 4.99, "band_gap_eV": 0.0, "states_at_fermi_level_per_eV_per_atom": 0.11, "unenhanced_sommerfeld_coefficient_mJ_per_K2_per_mol_of_atoms": 0.27, "density_g_per_cm3": 1.87, "volume_Å3_per_atom": 12.33, "magnetic_order": "antiferromagnetic", "kind_of_order_is_decided_in_this_method": true, "net_moment_μB_per_formula_unit": 0.0, "covalent_groups_of_non_metals_per_formula_unit": {"C12H12S4": 1, "C4N2S2": 2}, "dimensions_of_bonding": 0, "is_polar": false, "nearest_neighbours_Å": {"C–H": 1.09, "C–N": 1.16, "C–C": 1.36, "C–S": 1.72, "Ni–S": 2.13}, "neighbours": {"Ni": "4 S (2 at 2.13 and 2 at 2.14 Å) [NiS₄ square]", "C1": "1 C at 1.39 Å and 2 S at 1.73 Å", "C2 and C9": "1 N at 1.16 Å and 1 C at 1.41 Å (N–C–C 178°)", "C3, C4, C6 and C7": "2 C at 1.36 to 1.49 Å (113 to 122° apart) and 1 S at 1.72 Å", "C5, C8 and C10": "2 H at 1.09 to 1.10 Å (106 to 108° apart) and 2 C at 1.49 to 1.56 Å (C–C–C 103 to 108°)", "N1 and N2": "1 C at 1.16 Å", "H1, H2, H3, H4, H5 and H6": "1 C at 1.09 to 1.10 Å", "S1 and S3": "2 C at 1.72 to 1.73 Å (95° apart)", "S2 and S4": "1 C at 1.72 Å and 1 Ni at 2.13 to 2.14 Å (C–S–Ni 104°)"}, "lowest_mixture_of_other_formulas": [{"formula": "C", "share_of_atoms": 0.43}, {"formula": "(NH4)2S5", "space_group": "P2_1/c", "share_of_atoms": 0.389, "formation_energy_eV_per_atom": -0.3, "structure_is_from": "the Materials Project"}, {"formula": "C3H6N6", "space_group": "P2_1/c", "share_of_atoms": 0.074, "formation_energy_eV_per_atom": -0.23}, {"formula": "NiS2", "space_group": "Pa-3", "share_of_atoms": 0.067, "formation_energy_eV_per_atom": -0.46, "structure_is_from": "the Materials Project"}, {"formula": "(NH4)2S", "space_group": "Fm-3m", "share_of_atoms": 0.041, "formation_energy_eV_per_atom": -0.377, "structure_is_from": "OQMD"}], "energy_above_that_mixture_meV_per_atom": 320}, "measured": ["Measured at 293 K: a = 5.929 Å, b = 7.878 Å, c = 13.391 Å, α = 105.10°, β = 96.37° and γ = 98.09° (Inorganic Chemistry, 2004; COD 4311621). The relaxed volume is 6.1% smaller. In the measured cell, the relaxed fractional coordinates put every atom but H within 0.22 Å of its measured place, and every H within 0.36 Å. A measured place of H is often rough, above all where it was found with X-rays, which hardly see H and put it too near the atom that it is bonded to. One C atom's nearest N in the measured crystal lies at 1.13 Å, and in the relaxed one those two lie 1.16 Å apart. Either the calculation or the measurement may be at fault, since published coordinates are often much less sure than the cell.", "Measured: volume 13.13 Å³/atom (293 K, diffraction)."], "notes_on_the_results": {"notes": ["DFT reaches this structure both by itself and after a learned potential has taken the relaxation's first steps. No distortion of lower symmetry was looked for, except any that an order of spins or orbitals brings, so the crystal may be unstable against one.", "The states at the Fermi level are averaged over about 0.1 eV. Its bands overlap so little that this average may be what gives it most of them, so they and the Sommerfeld coefficient are only rough.", "Its volume ends 6% smaller than in the measured structure from which it began. The calculation leaves out thermal and zero-point expansion.", "The strongest bonds, judged by their lengths, form separate C₁₂H₁₂S₄ and NiC₈N₄S₄ groups, and the shortest contact between those is H–H at 2.22 Å. That joins two of one kind of part, and not parts of different kinds. Between atoms other than H it is N–N at 3.00 Å.", "Any gap is under 0.05 eV, as the valence and conduction bands touch or nearly do. They are at most 0.04 eV apart."]}, "run_times": {"relaxation_and_ground_state": ["The learned potential PET-OMat, first guess at the structure, which DFT may not use (45 atoms): 31 s on 4 vCPUs (AMD EPYC).", "r²SCAN+rVV10 single point, 14 runs: from 14 s (45 atoms, 16 k-points, spin-polarised) to 46 s (90 atoms, 45 k-points, spin-polarised, light settings) on 16 vCPUs, summing to 7.0 min.", "r²SCAN+rVV10 relaxation, 6 runs (spin-polarised): from 46 s (45 atoms, 30 k-points, 9 steps) to 3.4 min (45 atoms, 72 k-points, 16 steps) on 16 vCPUs (AMD EPYC), summing to 11 min.", "r²SCAN+rVV10 single point with band energies, 2 runs (90 atoms, 96 k-points, spin-polarised): 3.3 min (bands at 66 k-points) and 4.2 min (bands at 170 k-points) on 16 vCPUs.", "Together these used 6.9 vCPU-hours."]}}